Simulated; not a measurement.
{"formula": "MgTiZn", "space_group": "P4/nmm", "property": "magnetic moments under pressure", "method": {"name": "r²SCAN, from cells of slightly less and more volume with the shape and atoms relaxed, at 0 K", "program": "dft", "known_error": "In our tests of r²SCAN on three strongly magnetic metals, the net moment's fall with pressure was within 12% of the measured one in two of them, but three times too small in YFe₂, and in 29 crystals whose d ln m/d ln V was 1 or more, another meta-GGA found no magnetic order in half, and typically differed by a factor of two in the rest."}, "caution": "The crystal's structure or ground state is in some doubt; see the notes after the results.", "values": {"log_moment_slope_with_log_volume": 3.7, "hydrostatic_bulk_modulus_GPa": 63.3}, "structure": {"origin_choice": 2, "cell": {"a": 3.219, "c": 10.25}, "sites": [["Mg", "2c", 0.25, 0.25, 0.1095], ["Ti", "2c", 0.25, 0.25, 0.4225], ["Zn", "2c", 0.25, 0.25, 0.7229]], "relaxed_in": "r²SCAN", "starting_structure": "a calculated one from the Alexandria database"}, "ground_state": {"method": "r²SCAN", "program": "dft", "energy_above_hull_meV_per_atom": 61, "magnetic_order": "antiferromagnetic"}, "notes_on_the_results": {"notes": ["With 2% less and more volume (steps of 0.02 in ln V), and the shape and atoms relaxed, in the same magnetic order, the pressure changes by +1.31 and −1.22 GPa, which is a bulk modulus of 63.3 GPa. Each 1% of volume changes a by 0.36% and c by 0.29%.", "The integral of the spin density's size, which is 0.28 μB per atom, changes by −7.91% when squeezed and by +6.91% when stretched, so d ln m/d ln V is 3.70.", "The remaining notes are on the crystal's structure and ground state.", "Only some starts reach its moments, and DFT often gives such a metal moments that the real one lacks, so this one's may not be real.", "In its magnetic order, a distortion strains the crystal by up to 0.7%, which is averaged out in the structure that is given."]}, "run_times": {"this_property": ["r²SCAN relaxation in a fixed cell, 8 runs (12 atoms, 432 k-points, spin-polarised): from 11 s (2 steps) to 61 s (4 steps) on 16 vCPUs, summing to 3.6 min."]}}